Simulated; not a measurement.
{"material": "amorphous Ga₀.₆Ta₀.₄O₁.₉ on Si", "family": "amorphous insulators on silicon, germanium and other cubic channels", "design": {"channel": "Si", "host": "Ga", "guest": "Ta", "share": 0.4, "nitrogen": 0}, "what": "one periodic stack of amorphous Ga₀.₆Ta₀.₄O₁.₉ and Si(001), with two interfaces", "formula": "Ga24Ta16O92Si88", "method": "A stack is periodic, with two abrupt interfaces on Si(001), and has no native oxide, interlayer, hydrogen or fixed charge. The insulator has just enough extra anions to take the electrons of the faces' cut bonds. The insulator was melted and quenched between the faces by the learned potential PET-MAD, with every mass set to 25 u, under restraints that keep the channel whole, its back bonds free of anions, the anions apart and the film unpolarised. Then r²SCAN relaxed it for up to about eight steps at one k-point, with the channel's inner planes held, and lined up the two sides by the potentials at their atoms. The insulator's edges are medians over 6 cells of the glass alone, which PET-MAD quenched and r²SCAN relaxed. They are from PBE0 with 1/ε∞ of exact exchange, in one snapshot of PET-MAD's zero-point and 300 K vibrations. The channel's edges are HSE06's at r²SCAN's lattice, with the valence edge raised as spin–orbit coupling raises r²SCAN's. The code is our DFT code, but for the channel's lattice and spin–orbit shift and the glass's ε∞, which are VASP's.", "check_against_measurements": {"summary": "This method failed its check, against internal photoemission from one group on 12 channels and photoemission from seven groups on silicon. Between channels, a change in the insulator's conduction edge over the channel's valence edge was 0.68 eV off (root mean square), where 0.5 was allowed and predicting no change gives 0.70. A change of insulator was 0.69 eV off for electrons, against 0.64, and 0.87 for holes, against 0.92. Without silica, both were about twice as far off as predicting no change. Against internal photoemission, the conduction edges of insulators other than silica lay 0.5 eV too low on silicon, on average, and 0.5 eV too high on germanium. Barriers for holes were 0.7 eV too high on average, and Al₂O₃'s and HfO₂'s on silicon 0.9 to 2.3 eV too high. Nine of the alloy channels weren't compared, SiGe among them. The channel's gap, which the barrier for electrons subtracts, is unchecked, as are the density, the permittivity and the bonds.", "properties": {}}, "caveats": ["The potential feels no long-range field, and it sets where the ions near the interface end up, and so the interface's dipole. Melting eight pairs again in r²SCAN moved their mean barriers by up to 0.7 eV, and the standard errors leave that out.", "A stack has a gap if r²SCAN gives it over 0.3 eV at its one k-point. The others are averaged in, and the mean is unsound if they are the majority.", "By our own rule, a cell is partly crystallised if its cations' strongest Bragg peak is over half a perfect crystal's. Glassy ones have 0.15 to 0.4 of it, and some lie between.", "The hybrid's gaps of these glasses can miss those of real films by about 2 eV either way. Silica's is 9.9 eV against a measured 8.9 (Afanas'ev and Stesmans, 2000)."], "this_stack": {"electron_barrier_ev": 0.524, "hole_barrier_ev": 4.25, "r2scan_gap_at_one_k_point_ev": 1.029}, "mean_of_all_stacks": {"electron_barrier_ev": 0.571, "hole_barrier_ev": 4.204, "percent_with_a_gap": 50.0}, "partly_crystallised": false, "strongest_bragg_peak_of_the_cations": 0.232, "mean_atom_of_the_channel_faces": {"bonds_to_insulator_anions": 2.0, "bonds_to_insulator_cations": 0.0, "bonds_along_the_face": 0.0, "share_with_under_four_bonds": 0.0}, "largest_force_left_ev_angstrom": 0.106, "quench_ps": 14.7, "structure_from_learned_potential": {"lattice_angstrom": [[10.88, 0.0, 0.0], [0.0, 10.88, 0.0], [0.0, 0.0, 31.721]], "sites_fractional": [["Si", 0.0234, 0.0137, 0.4285], ["Si", 0.216, 0.2373, 0.431], ["Si", 0.9942, 0.4775, 0.4303], ["Si", 0.2593, 0.7769, 0.4292], ["Si", 0.4778, 0.9785, 0.4272], ["Si", 0.7743, 0.2768, 0.4299], ["Si", 0.5374, 0.5201, 0.4261], ["Si", 0.7273, 0.7399, 0.4248], ["Si", 0.121, 0.3714, 0.383], ["Si", 0.3739, 0.1349, 0.3899], ["Si", 0.1256, 0.8775, 0.383], ["Si", 0.3704, 0.6206, 0.3909], ["Si", 0.6353, 0.3765, 0.3835], ["Si", 0.8727, 0.1226, 0.389], ["Si", 0.6188, 0.8764, 0.3827], ["Si", 0.8828, 0.628, 0.3892], ["Si", 0.9951, 0.2449, 0.3426], ["Si", 0.2546, 0.0069, 0.3434], ["Si", 0.9995, 0.7501, 0.3432], ["Si", 0.2511, 0.4995, 0.3442], ["Si", 0.5004, 0.2518, 0.3443], ["Si", 0.7504, 0.0013, 0.3436], ["Si", 0.4927, 0.7449, 0.3434], ["Si", 0.7585, 0.5056, 0.3428], ["Si", 0.125, 0.125, 0.3001], ["Si", 0.375, 0.375, 0.3001], ["Si", 0.125, 0.625, 0.3001], ["Si", 0.375, 0.875, 0.3001], ["Si", 0.625, 0.125, 0.3001], ["Si", 0.875, 0.375, 0.3001], ["Si", 0.625, 0.625, 0.3001], ["Si", 0.875, 0.875, 0.3001], ["Si", 0.0, 0.0, 0.2572], ["Si", 0.25, 0.25, 0.2572], ["Si", 0.0, 0.5, 0.2572], ["Si", 0.25, 0.75, 0.2572], ["Si", 0.5, 0.0, 0.2572], ["Si", 0.75, 0.25, 0.2572], ["Si", 0.5, 0.5, 0.2572], ["Si", 0.75, 0.75, 0.2572], ["Si", 0.125, 0.375, 0.2144], ["Si", 0.375, 0.125, 0.2144], ["Si", 0.125, 0.875, 0.2144], ["Si", 0.375, 0.625, 0.2144], ["Si", 0.625, 0.375, 0.2144], ["Si", 0.875, 0.125, 0.2144], ["Si", 0.625, 0.875, 0.2144], ["Si", 0.875, 0.625, 0.2144], ["Si", 0.0, 0.25, 0.1715], ["Si", 0.25, 0.0, 0.1715], ["Si", 0.0, 0.75, 0.1715], ["Si", 0.25, 0.5, 0.1715], ["Si", 0.5, 0.25, 0.1715], ["Si", 0.75, 0.0, 0.1715], ["Si", 0.5, 0.75, 0.1715], ["Si", 0.75, 0.5, 0.1715], ["Si", 0.125, 0.125, 0.1286], ["Si", 0.375, 0.375, 0.1286], ["Si", 0.125, 0.625, 0.1286], ["Si", 0.375, 0.875, 0.1286], ["Si", 0.625, 0.125, 0.1286], ["Si", 0.875, 0.375, 0.1286], ["Si", 0.625, 0.625, 0.1286], ["Si", 0.875, 0.875, 0.1286], ["Si", 0.9953, 0.0065, 0.086], ["Si", 0.2555, 0.2439, 0.0887], ["Si", 0.0053, 0.493, 0.0849], ["Si", 0.2508, 0.747, 0.0843], ["Si", 0.507, 0.9952, 0.0854], ["Si", 0.7463, 0.2537, 0.0838], ["Si", 0.5011, 0.5012, 0.083], ["Si", 0.747, 0.7502, 0.0864], ["Si", 0.129, 0.3523, 0.0444], ["Si", 0.3867, 0.1309, 0.0464], ["Si", 0.1235, 0.8816, 0.0457], ["Si", 0.3706, 0.6203, 0.038], ["Si", 0.6342, 0.3843, 0.0373], ["Si", 0.867, 0.1256, 0.0409], ["Si", 0.6184, 0.8623, 0.0401], ["Si", 0.8752, 0.6248, 0.0462], ["Si", 0.9935, 0.2485, 0.9969], ["Si", 0.2745, 0.9893, 0.0081], ["Si", 0.9754, 0.7737, 0.0068], ["Si", 0.2585, 0.4644, 0.0002], ["Si", 0.4781, 0.2783, 0.0004], ["Si", 0.7643, 0.972, 0.0005], ["Si", 0.514, 0.7198, 0.9918], ["Si", 0.7483, 0.536, 0.994], ["Ga", 0.0773, 0.7759, 0.9125], ["O", 0.1856, 0.7691, 0.5603], ["Ta", 0.4928, 0.3628, 0.8455], ["O", 0.4797, 0.7387, 0.9419], ["Ga", 0.763, 0.6041, 0.5661], ["O", 0.5237, 0.2163, 0.8711], ["O", 0.8565, 0.5894, 0.6943], ["O", 0.5196, 0.4407, 0.4696], ["O", 0.6501, 0.4343, 0.8706], ["O", 0.1039, 0.5101, 0.5617], ["O", 0.9274, 0.8791, 0.6749], ["Ga", 0.7356, 0.3616, 0.6152], ["O", 0.4476, 0.8224, 0.5467], ["Ga", 0.3743, 0.2421, 0.5793], ["O", 0.7686, 0.1011, 0.7126], ["O", 0.7168, 0.4724, 0.5272], ["O", 0.1883, 0.9723, 0.7161], ["O", 0.8396, 0.2508, 0.8316], ["Ta", 0.8522, 0.885, 0.5139], ["O", 0.9961, 0.9267, 0.9082], ["O", 0.1704, 0.4959, 0.9593], ["Ta", 0.2306, 0.4094, 0.6802], ["O", 0.3979, 0.6303, 0.601], ["O", 0.8246, 0.5412, 0.9481], ["Ta", 0.5974, 0.1034, 0.9179], ["O", 0.7298, 0.72, 0.62], ["Ga", 0.6731, 0.9651, 0.7253], ["O", 0.3707, 0.374, 0.9841], ["O", 0.7004, 0.0193, 0.9573], ["O", 0.7416, 0.2475, 0.5712], ["O", 0.786, 0.291, 0.6643], ["O", 0.9956, 0.5785, 0.7752], ["O", 0.9941, 0.9467, 0.4751], ["O", 0.8487, 0.4855, 0.5982], ["O", 0.4549, 0.8271, 0.8438], ["O", 0.5441, 0.2987, 0.705], ["O", 0.6011, 0.4611, 0.6259], ["O", 0.1255, 0.1183, 0.4408], ["O", 0.2258, 0.2871, 0.5571], ["Ga", 0.65, 0.0977, 0.5735], ["O", 0.1275, 0.9321, 0.6244], ["O", 0.0361, 0.1407, 0.6857], ["O", 0.1951, 0.4528, 0.7426], ["O", 0.2577, 0.6332, 0.8074], ["Ta", 0.6141, 0.8833, 0.8308], ["O", 0.31, 0.562, 0.6837], ["O", 0.7446, 0.2306, 0.9121], ["O", 0.6634, 0.9943, 0.8698], ["O", 0.3985, 0.8954, 0.622], ["Ta", 0.1772, 0.1277, 0.7404], ["O", 0.9829, 0.6856, 0.6254], ["O", 0.4603, 0.0047, 0.9168], ["O", 0.7331, 0.2378, 0.4769], ["Ga", 0.3274, 0.6922, 0.5507], ["O", 0.4856, 0.1121, 0.5545], ["O", 0.843, 0.5082, 0.843], ["O", 0.3194, 0.371, 0.8459], ["O", 0.8787, 0.383, 0.4385], ["Ga", 0.0544, 0.8053, 0.5942], ["O", 0.2476, 0.2497, 0.7053], ["O", 0.0651, 0.4968, 0.4744], ["O", 0.0482, 0.6225, 0.8914], ["O", 0.6246, 0.9302, 0.5988], ["Ta", 0.543, 0.7838, 0.6007], ["Ga", 0.8741, 0.5066, 0.7431], ["Ga", 0.4713, 0.039, 0.6434], ["Ga", 0.432, 0.9815, 0.5226], ["O", 0.3538, 0.3839, 0.6372], ["O", 0.2704, 0.1519, 0.7891], ["O", 0.0811, 0.4322, 0.6535], ["Ga", 0.0131, 0.5179, 0.6093], ["O", 0.5395, 0.544, 0.708], ["O", 0.2008, 0.7721, 0.4763], ["Ta", 0.458, 0.5337, 0.6473], ["O", 0.0298, 0.7016, 0.9651], ["O", 0.3606, 0.8788, 0.9912], ["O", 0.9555, 0.3858, 0.9822], ["O", 0.5171, 0.0094, 0.475], ["O", 0.2289, 0.0603, 0.9652], ["O", 0.0025, 0.9055, 0.5499], ["O", 0.3723, 0.8739, 0.4334], ["O", 0.5399, 0.3379, 0.7911], ["Ga", 0.6429, 0.1876, 0.6823], ["Ga", 0.4141, 0.692, 0.8107], ["O", 0.8402, 0.7339, 0.5411], ["O", 0.6292, 0.6342, 0.4411], ["Ta", 0.0044, 0.5161, 0.9389], ["Ga", 0.2678, 0.9822, 0.5965], ["Ga", 0.56, 0.7103, 0.716], ["O", 0.7752, 0.8246, 0.4641], ["O", 0.9702, 0.3059, 0.5246], ["Ga", 0.957, 0.2672, 0.7928], ["O", 0.9746, 0.3843, 0.8999], ["O", 0.8746, 0.8736, 0.9892], ["Ga", 0.2186, 0.2398, 0.835], ["O", 0.4782, 0.3639, 0.5575], ["O", 0.7091, 0.8022, 0.7072], ["Ta", 0.122, 0.3802, 0.5214], ["O", 0.0173, 0.163, 0.954], ["O", 0.629, 0.622, 0.9865], ["O", 0.5324, 0.2143, 0.9587], ["O", 0.5092, 0.5574, 0.8301], ["Ta", 0.8354, 0.7368, 0.6658], ["O", 0.0921, 0.353, 0.816], ["O", 0.5412, 0.0265, 0.6958], ["O", 0.3295, 0.1253, 0.6214], ["Ta", 0.6941, 0.5675, 0.8271], ["Ga", 0.8001, 0.3191, 0.5215], ["Ta", 0.1438, 0.513, 0.7922], ["O", 0.0258, 0.1336, 0.7694], ["Ga", 0.0639, 0.9764, 0.6757], ["Ta", 0.5275, 0.4932, 0.5263], ["O", 0.7151, 0.5147, 0.7684], ["Ga", 0.582, 0.4135, 0.7414], ["O", 0.6522, 0.9643, 0.7816], ["O", 0.5902, 0.156, 0.6275], ["O", 0.713, 0.7369, 0.8357], ["Ta", 0.1109, 0.0488, 0.9216], ["O", 0.5183, 0.7163, 0.6588], ["O", 0.3782, 0.5768, 0.5154], ["Ga", 0.8937, 0.2131, 0.7001], ["O", 0.5963, 0.6443, 0.5592], ["O", 0.908, 0.34, 0.7419], ["O", 0.2607, 0.9951, 0.5365], ["O", 0.2182, 0.8742, 0.9109], ["Ga", 0.3769, 0.8673, 0.9323], ["O", 0.228, 0.3113, 0.4747], ["O", 0.513, 0.7497, 0.7681], ["O", 0.1562, 0.1402, 0.8749], ["Ga", 0.1422, 0.8861, 0.5135], ["O", 0.7541, 0.0054, 0.5351], ["Ta", 0.8162, 0.3464, 0.8791]]}, "structure_after_r2scan": {"lattice_angstrom": [[10.88, 0.0, 0.0], [0.0, 10.88, 0.0], [0.0, 0.0, 31.721]], "sites_fractional": [["Si", 0.0268, 0.0163, 0.4271], ["Si", 0.2175, 0.2376, 0.4297], ["Si", 0.9932, 0.4782, 0.4296], ["Si", 0.2614, 0.777, 0.4301], ["Si", 0.4798, 0.9753, 0.4264], ["Si", 0.7767, 0.2769, 0.4294], ["Si", 0.5381, 0.5209, 0.4255], ["Si", 0.726, 0.7375, 0.4245], ["Si", 0.1198, 0.3708, 0.3829], ["Si", 0.3761, 0.134, 0.3904], ["Si", 0.1286, 0.8773, 0.3834], ["Si", 0.37, 0.6204, 0.3917], ["Si", 0.6362, 0.3766, 0.3837], ["Si", 0.8734, 0.1227, 0.3889], ["Si", 0.6186, 0.8734, 0.3822], ["Si", 0.883, 0.6289, 0.3895], ["Si", 0.9951, 0.2449, 0.3421], ["Si", 0.256, 0.0073, 0.3433], ["Si", 0.0005, 0.7507, 0.3432], ["Si", 0.2503, 0.4995, 0.3441], ["Si", 0.5011, 0.2516, 0.3441], ["Si", 0.75, 0.0007, 0.3433], ["Si", 0.4918, 0.7432, 0.343], ["Si", 0.7591, 0.5058, 0.3428], ["Si", 0.125, 0.125, 0.3001], ["Si", 0.375, 0.375, 0.3001], ["Si", 0.125, 0.625, 0.3001], ["Si", 0.375, 0.875, 0.3001], ["Si", 0.625, 0.125, 0.3001], ["Si", 0.875, 0.375, 0.3001], ["Si", 0.625, 0.625, 0.3001], ["Si", 0.875, 0.875, 0.3001], ["Si", 0.0, 0.0, 0.2572], ["Si", 0.25, 0.25, 0.2572], ["Si", 0.0, 0.5, 0.2572], ["Si", 0.25, 0.75, 0.2572], ["Si", 0.5, 0.0, 0.2572], ["Si", 0.75, 0.25, 0.2572], ["Si", 0.5, 0.5, 0.2572], ["Si", 0.75, 0.75, 0.2572], ["Si", 0.125, 0.375, 0.2144], ["Si", 0.375, 0.125, 0.2144], ["Si", 0.125, 0.875, 0.2144], ["Si", 0.375, 0.625, 0.2144], ["Si", 0.625, 0.375, 0.2144], ["Si", 0.875, 0.125, 0.2144], ["Si", 0.625, 0.875, 0.2144], ["Si", 0.875, 0.625, 0.2144], ["Si", 0.0, 0.25, 0.1715], ["Si", 0.25, 0.0, 0.1715], ["Si", 0.0, 0.75, 0.1715], ["Si", 0.25, 0.5, 0.1715], ["Si", 0.5, 0.25, 0.1715], ["Si", 0.75, 0.0, 0.1715], ["Si", 0.5, 0.75, 0.1715], ["Si", 0.75, 0.5, 0.1715], ["Si", 0.125, 0.125, 0.1286], ["Si", 0.375, 0.375, 0.1286], ["Si", 0.125, 0.625, 0.1286], ["Si", 0.375, 0.875, 0.1286], ["Si", 0.625, 0.125, 0.1286], ["Si", 0.875, 0.375, 0.1286], ["Si", 0.625, 0.625, 0.1286], ["Si", 0.875, 0.875, 0.1286], ["Si", 0.9939, 0.0069, 0.0855], ["Si", 0.2538, 0.2466, 0.0898], ["Si", 0.0033, 0.4942, 0.0849], ["Si", 0.2492, 0.7496, 0.084], ["Si", 0.5065, 0.9949, 0.0856], ["Si", 0.7461, 0.2536, 0.0842], ["Si", 0.5007, 0.5022, 0.0834], ["Si", 0.7469, 0.7497, 0.0854], ["Si", 0.1291, 0.3553, 0.0455], ["Si", 0.3845, 0.1332, 0.0484], ["Si", 0.1199, 0.8819, 0.0441], ["Si", 0.3716, 0.6239, 0.0385], ["Si", 0.633, 0.3831, 0.038], ["Si", 0.8652, 0.128, 0.0403], ["Si", 0.6178, 0.8639, 0.039], ["Si", 0.8733, 0.6216, 0.0437], ["Si", 0.9968, 0.2503, 0.9982], ["Si", 0.2726, 0.9957, 0.0095], ["Si", 0.968, 0.7767, 0.0053], ["Si", 0.26, 0.4674, 0.0027], ["Si", 0.4744, 0.2791, 0.003], ["Si", 0.7601, 0.9776, 0.9995], ["Si", 0.5182, 0.7178, 0.9925], ["Si", 0.7448, 0.5272, 0.9922], ["Ga", 0.0802, 0.7789, 0.9109], ["O", 0.2024, 0.7851, 0.5653], ["Ta", 0.4833, 0.3826, 0.8431], ["O", 0.4785, 0.7435, 0.9434], ["Ga", 0.769, 0.6046, 0.565], ["O", 0.5036, 0.241, 0.8726], ["O", 0.8717, 0.6108, 0.699], ["O", 0.5205, 0.439, 0.469], ["O", 0.635, 0.4528, 0.8702], ["O", 0.1202, 0.5216, 0.5609], ["O", 0.9238, 0.8937, 0.6694], ["Ga", 0.7493, 0.3628, 0.6119], ["O", 0.4501, 0.817, 0.5459], ["Ga", 0.3799, 0.2299, 0.5717], ["O", 0.7613, 0.1134, 0.7117], ["O", 0.7234, 0.4716, 0.527], ["O", 0.1695, 0.9789, 0.7174], ["O", 0.8269, 0.2992, 0.8353], ["Ta", 0.8563, 0.8832, 0.5124], ["O", 0.0022, 0.9308, 0.9061], ["O", 0.176, 0.5029, 0.9606], ["Ta", 0.2418, 0.4129, 0.6826], ["O", 0.4043, 0.6231, 0.6022], ["O", 0.8121, 0.5135, 0.9437], ["Ta", 0.5941, 0.1168, 0.9178], ["O", 0.7353, 0.72, 0.6189], ["Ga", 0.669, 0.9748, 0.7214], ["O", 0.3696, 0.3759, 0.9859], ["O", 0.6987, 0.0281, 0.9554], ["O", 0.757, 0.2477, 0.5687], ["O", 0.7858, 0.2968, 0.6628], ["O", 0.9989, 0.5722, 0.7829], ["O", 0.9967, 0.9456, 0.4734], ["O", 0.8615, 0.49, 0.5976], ["O", 0.444, 0.8491, 0.8376], ["O", 0.5445, 0.3133, 0.7029], ["O", 0.6122, 0.4589, 0.6221], ["O", 0.1269, 0.1202, 0.4422], ["O", 0.2331, 0.2924, 0.5549], ["Ga", 0.6576, 0.1039, 0.5701], ["O", 0.1277, 0.9444, 0.6225], ["O", 0.0294, 0.1541, 0.6849], ["O", 0.1917, 0.4549, 0.7447], ["O", 0.2548, 0.6453, 0.8054], ["Ta", 0.6027, 0.9088, 0.8284], ["O", 0.3452, 0.5487, 0.6929], ["O", 0.7331, 0.2512, 0.9137], ["O", 0.6557, 0.0267, 0.865], ["O", 0.3977, 0.8855, 0.6216], ["Ta", 0.1602, 0.1348, 0.7406], ["O", 0.9899, 0.6922, 0.6252], ["O", 0.4632, 0.0084, 0.9156], ["O", 0.7374, 0.2338, 0.4767], ["Ga", 0.3264, 0.684, 0.5526], ["O", 0.4953, 0.1061, 0.5494], ["O", 0.8293, 0.5516, 0.8562], ["O", 0.3047, 0.393, 0.8356], ["O", 0.8788, 0.3845, 0.4419], ["Ga", 0.0574, 0.8127, 0.5936], ["O", 0.2437, 0.251, 0.7062], ["O", 0.0674, 0.5019, 0.4734], ["O", 0.0654, 0.622, 0.8913], ["O", 0.6194, 0.9329, 0.6015], ["Ta", 0.5454, 0.7795, 0.5995], ["Ga", 0.8784, 0.5218, 0.7469], ["Ga", 0.4827, 0.0326, 0.6363], ["Ga", 0.4398, 0.9723, 0.5183], ["O", 0.3586, 0.3879, 0.638], ["O", 0.2532, 0.1506, 0.7895], ["O", 0.0985, 0.454, 0.6542], ["Ga", 0.0262, 0.5259, 0.608], ["O", 0.5828, 0.5486, 0.7041], ["O", 0.1993, 0.7639, 0.4772], ["Ta", 0.473, 0.526, 0.648], ["O", 0.015, 0.7041, 0.9621], ["O", 0.366, 0.8897, 0.9939], ["O", 0.9651, 0.389, 0.9818], ["O", 0.5335, 0.004, 0.473], ["O", 0.2331, 0.0678, 0.9659], ["O", 0.0103, 0.9038, 0.5475], ["O", 0.3701, 0.8777, 0.4396], ["O", 0.5427, 0.3501, 0.7905], ["Ga", 0.6374, 0.1973, 0.6786], ["Ga", 0.4081, 0.7084, 0.8064], ["O", 0.8501, 0.7332, 0.541], ["O", 0.6282, 0.6338, 0.4429], ["Ta", 0.0127, 0.5191, 0.9397], ["Ga", 0.2731, 0.9677, 0.5924], ["Ga", 0.5684, 0.7143, 0.7134], ["O", 0.7745, 0.8212, 0.4645], ["O", 0.9803, 0.3145, 0.5252], ["Ga", 0.94, 0.2813, 0.7955], ["O", 0.9794, 0.3939, 0.8994], ["O", 0.8688, 0.8776, 0.9876], ["Ga", 0.2128, 0.2458, 0.835], ["O", 0.4871, 0.3558, 0.5554], ["O", 0.7115, 0.8136, 0.7041], ["Ta", 0.1307, 0.389, 0.5192], ["O", 0.0187, 0.1633, 0.9556], ["O", 0.6299, 0.6184, 0.9839], ["O", 0.5242, 0.2147, 0.9604], ["O", 0.5005, 0.577, 0.8297], ["Ta", 0.8418, 0.745, 0.6644], ["O", 0.0835, 0.3496, 0.8174], ["O", 0.5403, 0.0373, 0.6909], ["O", 0.3396, 0.1159, 0.6144], ["Ta", 0.687, 0.5905, 0.8302], ["Ga", 0.811, 0.3218, 0.5183], ["Ta", 0.1529, 0.5099, 0.7966], ["O", 0.0049, 0.1502, 0.7677], ["Ga", 0.06, 0.9922, 0.6722], ["Ta", 0.5327, 0.4889, 0.5252], ["O", 0.7217, 0.5301, 0.7739], ["Ga", 0.5937, 0.4211, 0.7413], ["O", 0.6428, 0.9745, 0.7773], ["O", 0.5942, 0.1632, 0.623], ["O", 0.6974, 0.763, 0.8351], ["Ta", 0.1155, 0.0528, 0.9223], ["O", 0.5223, 0.7138, 0.657], ["O", 0.3797, 0.5695, 0.5176], ["Ga", 0.8873, 0.2244, 0.7018], ["O", 0.6016, 0.644, 0.5583], ["O", 0.8907, 0.3522, 0.7433], ["O", 0.2693, 0.9951, 0.5321], ["O", 0.2201, 0.878, 0.9151], ["Ga", 0.3796, 0.8758, 0.9358], ["O", 0.2327, 0.315, 0.4731], ["O", 0.5039, 0.7559, 0.7622], ["O", 0.168, 0.1482, 0.8776], ["Ga", 0.1469, 0.8896, 0.5105], ["O", 0.7593, 0.9998, 0.5367], ["Ta", 0.8071, 0.3804, 0.8873]]}, "definitions": "The barrier for holes is the channel's valence edge less the insulator's, and that for electrons is the insulator's conduction edge less the channel's. By our own rule, the glass's valence edge passes over one filled level for every 20 anions, which in oxides usually puts it 0.2 to 0.7 eV under the highest, and with nitrogen can put it further. Its conduction edge passes over up to as many empty levels that are spread over fewer than ten atoms.", "run_times": ["r²SCAN and HSE06 on the channel's crystal in our DFT code (8 atoms): 26 s on 16 vCPUs (Intel Xeon).", "melt, quench and vibrations of the glass with PET-MAD, 6 runs (110 atoms): 1,133 to 1,298 s each on 4 vCPUs (Intel Xeon).", "r²SCAN relaxation of the glass in our DFT code, 6 runs (110 atoms): 248 to 396 s each on 16 vCPUs (AMD EPYC, Intel Xeon).", "levels of the glass in our DFT code, once with HSE06 and twice with dielectric-dependent PBE0, 6 runs (110 atoms): 344 to 570 s each on 16 vCPUs (AMD EPYC).", "melt and quench of the insulator on the channel with PET-MAD, 10 runs (220 atoms): 1,293 to 3,387 s each on 16 vCPUs (AMD EPYC).", "r²SCAN relaxation of the stack in our DFT code, 10 runs (220 atoms): 102 to 489 s each on 16 vCPUs (AMD EPYC, Intel Xeon)."]}